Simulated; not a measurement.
{"material": "GaN with Mg on 25% of the cation sites and W on 8.33% of the cation sites, stress-free", "series": ["GaN with 3n Mg on cation sites and n W on cation sites, in a cell of 48 formula units, stress-free: the number n changes"], "method": "Plane-wave PAW DFT in our DFT code, with static nuclei, in a neutral periodic cell of 48 formula units, Ga32Mg12W4N48. Structures were searched with the learned potential PET-MAD, which also proposed the steps, and relaxed on r²SCAN+rVV10's forces at the k-point (¼, ¼, ¼). Values in r²SCAN, PBEsol and LDA are each relaxed again in that functional, on its own lattice, and HSE06's are single points on the r²SCAN+rVV10 structures. Energies, gaps and charges are taken on four k-points that include Γ, after a search for lower electronic states, which also tries spin in the main method, and in the others if the gap is narrow. A gap is between the last filled and the first empty level there, a defect's included. The smooth cutoff is centred at 570 eV, or 510 eV in HSE06. The cell's size and c/a are free, and it keeps its hexagonal shape. The cations are in one fixed quasi-random arrangement. Coordinations are Hoppe's effective ones, with their weighted bond lengths. The dopants' and vacancies' sites aren't searched again in the reversed state, so it can differ in energy. Uniform reversal is a climbing elastic band on which the columns of atoms along c are held in step. The atoms are otherwise free. A barrier is its top over the starting state. That top wasn't tested for a second unstable direction, so a lower way may lie beside it. The polarisation is half the charge that a reversal moves along c, by Berry phases. Those phases, and the images' and the reversed state's energies, are at (¼, ¼, ¼). The steepest slope is the field along c at which the band's own path would run downhill throughout. Nothing is relaxed in a field, so it only estimates the intrinsic coercive field. Real films switch by nuclei and moving walls, at lower fields. The free path holds no atoms, and its barrier depends on the cell's size. It was searched with PET-MAD, on which its way between the saddles rests. The other methods have only the saddle that is highest in the main one.", "known_errors": ["The checks against measurements give mean differences, for r²SCAN+rVV10 unless another method is named. Our marks were set beforehand. A value's is in brackets, and changes between compositions or stresses have to be within 50% of their size, with 80% going the right way.", "The polarisation, against the remanent one of AlScN, AlBN, AlYN, AlGdN, GaScN and ZnMgO films: 7% off on 15 values (mark 10%); the changes are 37% off; 6 of 6 go the right way. This met our marks.", "The steepest slope of a uniform reversal's energy against its polarisation, in stress-free cells, against alloy films' coercive fields: 4.0 times as large on 9 values (mark 50%). This missed our marks. In clamped AlScN it's 6 times. Films switch by nuclei and moving walls.", "That slope's relative changes, against those of coercive fields: the changes are 39% off; 12 of 14 go the right way. This met our marks.", "Barriers have no measured values. Other dopants weren't checked, nor the effects of vacancies.", "VASP's r²SCAN+rVV10 differs by 1% on 6 barriers (of 228 meV per formula unit on average).", "In undoped crystals, on 24 barriers (of 409 meV per formula unit on average), the differences from the RPA are 3% for r²SCAN+rVV10, 4% for r²SCAN, 8% for PBEsol, 4% for LDA and 2% for HSE06.", "The free path is searched twice, the second time harder, and the lower sound one is kept. ", "Our DFT code warns that the Berry phases' mesh is coarse, but 2×2×4 k-points changed 7 polarisations by 0.2% at most.", "Another quasi-random arrangement of the dopants changed 12 uniform barriers by 4% on average, and 19 meV per formula unit at most."], "starting_state": {"r²SCAN+rVV10": {"a_A": 3.251, "c_A": 5.213, "c_over_a": 1.604, "mean_u": 0.3794, "least_and_most_buckling_of_a_column_A": [0.47, 0.73], "volume_per_cation_site_A3": 23.86, "by_element": {"Ga": {"coordination": 3.8, "bond_A": 1.942, "bader_charge_e": 1.65}, "W": {"coordination": 3.9, "bond_A": 1.871, "bader_charge_e": 2.47}, "Mg": {"coordination": 3.8, "bond_A": 2.052, "bader_charge_e": 1.7}, "N": {"coordination": 3.7, "bond_A": 1.958, "bader_charge_e": -1.73}}}, "gap_eV": {"r²SCAN+rVV10": 0.81, "HSE06": 1.55}}, "uniform_reversal": {"by the layered hexagonal structure": {"motion": "Each buckled layer flattens, and buckles the other way.", "polarisation_uC_per_cm2": {"r²SCAN+rVV10": 126.8, "r²SCAN": 126.4, "PBEsol": 126.4}, "no_polarisation": {"LDA": "The gap falls under 0.15 eV on this route."}, "steepest_slope_as_a_field_there_and_back_MV_per_cm": {"r²SCAN+rVV10": [27.8, 25.0], "r²SCAN": [29.3, 26.6], "PBEsol": [25.9, 23.0]}, "r²SCAN+rVV10": {"anions'_mean_travel_against_the_cations_A": 1.258, "effective_charge_of_an_anion_over_that_travel_e": -3.0, "images": {"charge_switched_uC_per_cm2": [0.0, 5.9, 15.2, 29.9, 53.2, 86.3, 124.9, 164.1, 198.2, 222.5, 238.0, 247.8, 253.7], "largest_force_left_eV_per_A": 0.08}}, "top": {"r²SCAN+rVV10": {"a_A": 3.401, "c_A": 4.558, "c_over_a": 1.34, "mean_u": 0.4998, "least_and_most_buckling_of_a_column_A": [-0.04, 0.02], "volume_per_cation_site_A3": 22.83, "by_element": {"Ga": {"coordination": 3.8, "bond_A": 1.965, "bader_charge_e": 1.68}, "W": {"coordination": 4.2, "bond_A": 1.923, "bader_charge_e": 2.51}, "Mg": {"coordination": 4.4, "bond_A": 2.103, "bader_charge_e": 1.71}, "N": {"coordination": 3.8, "bond_A": 1.985, "bader_charge_e": -1.76}}}, "gap_eV": {"r²SCAN+rVV10": 0.32, "HSE06": 0.93}}}}, "r²SCAN+rVV10_structure_at_the_top_by_the_layered_hexagonal_structure": {"cell_A": [[10.203, 0.0, 0.0], [0.0, 11.781, 0.0], [0.0, 0.0, 9.115]], "fractional_positions": {"Ga": "0.0035 0.0031 0.9633; 0.1582 0.2514 0.9600; 0.9932 0.1608 0.2188; 0.0021 0.0039 0.4759; 0.1593 0.2477 0.4809; 0.9880 0.1654 0.7211; 0.1623 0.4151 0.7162; 0.0049 0.6813 0.1946; 0.1660 0.9178 0.2193; 0.9917 0.5033 0.4829; 0.9994 0.6703 0.7430; 0.1436 0.9063 0.7195; 0.3283 0.1632 0.2113; 0.4961 0.4121 0.2192; 0.4988 0.2480 0.4522; 0.3341 0.5039 0.9703; 0.4999 0.7406 0.9779; 0.4980 0.9175 0.2418; 0.5025 0.7421 0.4610; 0.5154 0.9116 0.6970; 0.8309 0.2532 0.9780; 0.6693 0.1645 0.2310; 0.6717 0.9982 0.4646; 0.8331 0.2560 0.4612; 0.6774 0.1620 0.7066; 0.8315 0.4161 0.7283; 0.6647 0.5016 0.9968; 0.8418 0.9138 0.2381; 0.6684 0.5011 0.4453; 0.8351 0.7375 0.4599; 0.6679 0.6752 0.7286; 0.8333 0.9114 0.7006", "W": "0.1665 0.4121 0.2263; 0.3433 0.1679 0.7315; 0.5042 0.4167 0.7221; 0.6718 0.9989 0.9750", "Mg": "0.0005 0.4988 0.9575; 0.1694 0.7523 0.9658; 0.1639 0.7506 0.4717; 0.3368 0.9953 0.9729; 0.5036 0.2496 0.9861; 0.3323 0.0035 0.4685; 0.3314 0.6749 0.2270; 0.3354 0.5017 0.4721; 0.3338 0.6742 0.7121; 0.8341 0.4176 0.2129; 0.8313 0.7483 0.9767; 0.6647 0.6722 0.2123", "N": "0.0019 0.0005 0.2132; 0.1635 0.2458 0.2208; 0.9954 0.1694 0.4674; 0.1550 0.4104 0.4586; 0.9831 0.0050 0.7259; 0.1602 0.2456 0.7187; 0.9961 0.1722 0.9722; 0.1778 0.4104 0.9833; 0.0183 0.4973 0.2181; 0.1630 0.7627 0.2200; 0.9937 0.6577 0.4613; 0.1605 0.9295 0.4978; 0.0014 0.4956 0.7222; 0.1567 0.7474 0.7177; 0.9987 0.6643 0.9765; 0.1630 0.9281 0.9407; 0.3330 0.0048 0.2193; 0.4948 0.2453 0.2201; 0.3315 0.1821 0.4956; 0.5121 0.4062 0.4899; 0.3681 0.0185 0.7207; 0.5097 0.2466 0.7259; 0.3240 0.1748 0.9474; 0.4993 0.4189 0.9516; 0.3288 0.4864 0.2259; 0.5009 0.7640 0.2085; 0.3429 0.6684 0.4695; 0.5122 0.9160 0.4695; 0.3379 0.4839 0.7134; 0.5080 0.7581 0.7301; 0.3388 0.6588 0.9696; 0.5194 0.9160 0.9664; 0.6687 0.0020 0.2098; 0.8307 0.2437 0.2227; 0.6643 0.1645 0.4695; 0.8294 0.4180 0.4779; 0.6732 0.0013 0.7292; 0.8298 0.2514 0.7164; 0.6726 0.1606 0.9680; 0.8212 0.4135 0.9626; 0.6519 0.4930 0.2206; 0.8368 0.7559 0.2253; 0.6668 0.6611 0.4798; 0.8348 0.9203 0.4666; 0.6559 0.5005 0.7180; 0.8346 0.7516 0.7123; 0.6630 0.6580 0.9612; 0.8299 0.9259 0.9717"}}, "run_times": ["one route's r²SCAN+rVV10 relaxations and elastic bands in our DFT code, with starts and steps from PET-MAD (96 atoms): 960 s on 8 vCPUs (AMD EPYC 9755).", "a search for paths with PET-MAD, and its r²SCAN+rVV10 saddles in our DFT code, 2 runs (96 atoms): 3,453 to 7,916 s each on 16 vCPUs (AMD EPYC 9755).", "r²SCAN+rVV10 single points in our DFT code, with a search for lower electronic states and Bader charges (96 atoms): 1,490 s on 8 vCPUs (AMD EPYC 9755).", "the phases, bands and saddle relaxed again in r²SCAN, in our DFT code, with steps from PET-MAD (96 atoms): 708 s on 8 vCPUs (AMD EPYC 9755).", "r²SCAN single points in our DFT code, with a search for lower electronic states (96 atoms): 1,550 s on 8 vCPUs (AMD EPYC 9755).", "the phases, bands and saddle relaxed again in PBEsol, in our DFT code, with steps from PET-MAD (96 atoms): 524 s on 8 vCPUs (AMD EPYC 9755).", "PBEsol single points in our DFT code, with a search for lower electronic states (96 atoms): 886 s on 8 vCPUs (AMD EPYC 9755).", "the phases, bands and saddle relaxed again in LDA, in our DFT code, with steps from PET-MAD (96 atoms): 626 s on 8 vCPUs (AMD EPYC 9755).", "LDA single points in our DFT code, with a search for lower electronic states (96 atoms): 679 s on 8 vCPUs (AMD EPYC 9755).", "HSE06 single points in our DFT code, with a search for lower electronic states (96 atoms): 150 s on one H100.", "r²SCAN+rVV10 single points in our DFT code, with a search for lower electronic states and Berry phases (96 atoms): 1,477 s on 8 vCPUs (AMD EPYC 9755).", "r²SCAN single points in our DFT code, with a search for lower electronic states and Berry phases (96 atoms): 1,318 s on 8 vCPUs (AMD EPYC 9755).", "PBEsol single points in our DFT code, with a search for lower electronic states and Berry phases (96 atoms): 596 s on 8 vCPUs (AMD EPYC 9755).", "LDA single points in our DFT code, with a search for lower electronic states and Berry phases (96 atoms): 619 s on 8 vCPUs (AMD EPYC 9755)."]}